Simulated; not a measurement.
{"formula": "Ti3SeBr7", "space_group": "P3", "property": "orbital make-up of the electronic states", "method": {"name": "r²SCAN+U+rVV10 (U = 1.4 eV on Ti), with Löwdin's projections of the states", "program": "our DFT code", "known_error": "In our tests on eleven compounds of Cr to Ni, VASP's U, which acts on other orbitals than our DFT code's, gave the d states 1 to 9 points more of the valence edge, in one made the lowest empty state another band's, and moved the d states' centre up by up to 0.4 eV and the anion's p down by up to 0.6 in the five where those were compared, while another choice of orbitals often changes a share by 10 to 60% of itself."}, "notes": ["Our DFT code projects the states on free atoms' orbitals, made orthogonal by Löwdin's method, and our own script averages over energy, so counts and shares are approximate.", "A shell's centre is the mean energy of the middle 80% of its filled states, over all its element's atoms, and its marks are the means around their 10% and 90% points. Its count includes its share of the bonds, so a formally empty shell has one too.", "Energies are from the valence-band top, and states are counted down to −17 eV. A shell may have gaps between its marks, so its centre is a mean and needn't be a level. Weight in a distant band can pull a mark far out, and the centre too.", "The U lowers the filled states of the shell that it acts on and raises the empty ones, so these figures depend on its size.", "The shares of the highest filled and the lowest empty state are means over any states that are degenerate with them. Those within 0.3 eV can differ, since a flatter band nearby can outweigh that state.", "The rest of the states lies in shells that aren't named, such as most elements' outer s, or in no orbital, as between the atoms. Most metals' empty p shells aren't projected on, so their neighbours' counts and shares take in part of that weight.", "These states are calculated without spin–orbit coupling, which would split Br 4p and Se 4p.", "The remaining notes are on the crystal's structure and ground state.", "In our tests on five chlorides and bromides, the gap in r²SCAN with a U was up to 1.5 eV too narrow.", "r²SCAN+U+rVV10 can choose the wrong magnetic order, or give one to a crystal that really has none.", "A U can give moments to a compound with one d electron that really has none, as it does the metal SrVO₃, and VO₂, whose ions really pair.", "With a U, an order of the d orbitals can distort a crystal far more than it really does."], "caution": "The crystal's structure or ground state is in some doubt; see the notes after the results.", "values": {"filled_shells": {"Ti 3d": {"electrons_per_atom": 2.5, "centre_eV": -2.13, "lower_mark_eV": -5.9, "upper_mark_eV": -0.1}, "Se 4p": {"electrons_per_atom": 4.6, "centre_eV": -1.95, "lower_mark_eV": -4.0, "upper_mark_eV": -0.8}, "Br 4p": {"electrons_per_atom": 5.4, "centre_eV": -3.0, "lower_mark_eV": -4.4, "upper_mark_eV": -1.5}}, "shares_within_0.3_eV_of_the_valence_band_top_percent": {"Ti 3d": 72, "Br 4p": 14, "Se 4p": 12, "the rest": 2}, "shares_within_0.3_eV_of_the_conduction_band_bottom_percent": {"Ti 3d": 89, "Br 4p": 7, "Se 4p": 1, "the rest": 2}, "shares_of_the_highest_filled_state_percent": {"Ti 3d": 68, "Br 4p": 15, "Se 4p": 15, "the rest": 1}, "shares_of_the_lowest_empty_state_percent": {"Ti 3d": 94, "Br 4p": 3, "Se 4p": 1, "the rest": 2}, "other_spins_edge_below_the_valence_band_top_eV": 0.96, "other_spins_edge_above_the_conduction_band_bottom_eV": 0.42, "top_and_bottom_have_opposite_spins": false}, "structure": {"cell": {"a": 7.439, "c": 6.203}, "sites": [["Ti", "3d", 0.1579, 0.3171, 0], ["Se", "1a", 0, 0, 0.2451], ["Br", "1b", "1/3", "2/3", 0.7515], ["Br", "3d", 0.0059, 0.4996, 0.2282], ["Br", "3d", 0.3277, 0.1712, 0.7515]], "relaxed_in": "r²SCAN+U+rVV10 (U = 1.4 eV on Ti)", "starting_structure": "a calculated one, made by putting other elements into a structure from the Materials Project or the Crystallography Open Database and relaxing it with the learned potential PET-OMat"}, "ground_state": {"method": "r²SCAN+U+rVV10", "program": "our DFT code", "energy_above_hull_meV_per_atom": 10, "magnetic_order": "ferromagnetic", "kind_of_order_is_decided_in_this_method": false}, "notes_on_the_results": {"notes": ["The remaining notes are on the crystal's structure and ground state.", "The crystal's relaxation began in space group P3m1 with 11 atoms in the primitive cell, and didn't keep that symmetry.", "The magnetic order is undecided, since an order that lay near or below parallel spins in rougher runs has no final run on this structure.", "The electrons with a U may settle in several states, and this is the lowest that a search found in this cell."]}, "run_times": {"this_property": ["Our DFT code, r²SCAN+U+rVV10 single point with density of states (22 atoms, 36 k-points, 441-point k-mesh for the density of states, spin-polarised): 18 min on 16 vCPUs (Intel Xeon)."]}}